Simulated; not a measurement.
{"formula": "MgAg5Ga", "space_group": "P4/mmm", "property": "relaxed structure and formation energy", "method": {"name": "r²SCAN", "program": "dft", "known_error": "On alloys and other crystals with few anions or none in our tests, it missed measured formation enthalpies by 0.05 eV per atom and volumes by 1.5% on average. Its competing phases and elements may have used any of our builds. Put on one zero, their energies agreed within 0.13 meV per atom in nine of ten, but about one magnetic run in fifty ended in another state."}, "notes": ["A learned potential took the relaxation's first steps, and DFT finished it. No distortion of lower symmetry was looked for, except any that an order of spins or orbitals brings, so the crystal may be unstable against one.", "The hull is built from a list of measured and predicted phases of these elements, in the same method. Most of those were relaxed by a learned potential and then loosely by DFT, which in a few left the potential's cell as it was.", "In our tests the cohesive energies of 22 transition metals missed by 0.4 eV per atom on average, and a compound carries its elements' errors in proportion.", "The states at the Fermi level are averaged over about 0.1 eV.", "A label such as Ag1 counts that element's sites, in the structure's order.", "The formation energy is relative to hcp Mg, fcc Ag and α-Ga.", "Our list of phases has no other structure of this formula, so none was compared."], "structure": {"cell": {"a": 4.259, "c": 7.011}, "sites": [["Mg", "1a", 0, 0, 0], ["Ag", "1c", 0.5, 0.5, 0], ["Ag", "4i", 0, 0.5, 0.2809], ["Ga", "1d", 0.5, 0.5, 0.5]], "relaxed_in": "r²SCAN", "before_relaxation": {"source": "a calculated one from the Alexandria database", "space_group": "P4/mmm", "cell": {"a": 4.247, "c": 7.271}, "sites": [["Mg", "1a", 0, 0, 0], ["Ag", "1c", 0.5, 0.5, 0], ["Ag", "4i", 0, 0.5, 0.2788], ["Ga", "1d", 0.5, 0.5, 0.5]]}}, "values": {"formation_energy_eV_per_atom": -0.011, "energy_above_hull_meV_per_atom": 69, "cohesive_energy_eV_per_atom": 2.71, "band_gap_eV": 0.0, "states_at_fermi_level_per_eV_per_atom": 0.3, "unenhanced_sommerfeld_coefficient_mJ_per_K2_per_mol_of_atoms": 0.71, "density_g_per_cm3": 8.27, "volume_Å3_per_atom": 18.17, "magnetic_order": "none", "dimensions_of_bonding": 3, "is_polar": false, "nearest_neighbours_Å": {"Ag–Ga": 2.63, "Ag–Ag": 2.9, "Mg–Ag": 2.9}, "neighbours": {"Mg": "12 Ag (8 at 2.90 and 4 at 3.01 Å) [cuboctahedron]", "Ag1": "8 Ag at 2.90 Å and 4 Mg at 3.01 Å [cuboctahedron]", "Ag2": "2 Ga at 2.63 Å (108° apart), 2 Mg at 2.90 Å and 7 Ag (2 at 2.90, 4 at 3.01 and 1 at 3.07 Å)", "Ga": "8 Ag at 2.63 Å [cube]"}, "lowest_mixture_of_other_formulas": [{"formula": "MgAg3", "space_group": "Cmcm", "share_of_atoms": 0.498, "formation_energy_eV_per_atom": -0.13, "structure_is_by_analogy": true}, {"formula": "Ag7Ga2", "space_group": "P-62m", "share_of_atoms": 0.438, "formation_energy_eV_per_atom": -0.014, "structure_is_by_analogy": true}, {"formula": "Mg2Ga5", "space_group": "I4/mmm", "share_of_atoms": 0.064, "formation_energy_eV_per_atom": -0.137, "structure_is_from": "the Materials Project"}], "energy_above_that_mixture_meV_per_atom": 69}, "notes_on_the_results": {"notes": ["No lower state came from starting with parallel spins."]}, "run_times": {"relaxation_and_ground_state": ["The learned potential PET-MAD, first guess at the structure, which DFT may not use (7 atoms): 11 s on 4 vCPUs (AMD EPYC).", "r²SCAN single point, 5 runs (7 atoms): from 7 s (256 k-points, light settings) to 13 s (256 k-points, spin-polarised, light settings) on 4 vCPUs, summing to 53 s.", "r²SCAN relaxation (7 atoms, 294 k-points, 7 steps): 19 s on 4 vCPUs (AMD EPYC).", "r²SCAN single point with band energies (7 atoms, 384 k-points, bands at 179 k-points): 19 s on 4 vCPUs (Intel Xeon).", "Together these used 6.8 vCPU-minutes."]}}